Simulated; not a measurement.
{"formula": "MgAuP", "space_group": "P3m1", "property": "orbital make-up of the electronic states", "method": {"name": "r²SCAN, with Löwdin's projections of the states", "program": "our DFT code", "known_error": "In our tests on 61 crystals, our DFT code and VASP agreed within 0.05 eV on a centre and 1 point on a share nine times in ten, but another choice of orbitals often changes a share by 10 to 60% of itself, and typically moves a centre by 0.1 eV, or by 0.3 for an early metal's d and 0.7 for a metal's p."}, "notes": ["Our DFT code projects the states on free atoms' orbitals, made orthogonal by Löwdin's method, and our own script averages over energy, so counts and shares are approximate.", "A shell's centre is the mean energy of the middle 80% of its filled states, over all its element's atoms, and its marks are the means around their 10% and 90% points. Its count includes its share of the bonds, so a formally empty shell has one too.", "Energies are from the Fermi level, and states are counted down to −12 eV, or −17 for P 3p. A shell may have gaps between its marks, so its centre is a mean and needn't be a level. Weight in a distant band can pull a mark far out, and the centre too.", "Densities of states are of both spins, and are converged to about 5%, except beside narrow peaks and in dips. Those at the Fermi level are averaged over about 0.1 eV, so beside a steep edge they take in its tail.", "These states are calculated without spin–orbit coupling, which would split Au 5d."], "caution": "Some of these results are doubtful; see the notes after them.", "structure": {"cell": {"a": 4.133, "c": 8.157}, "sites": [["Mg", "1a", 0, 0, 0], ["Mg", "1b", "1/3", "2/3", 0.3028], ["Au", "1a", 0, 0, 0.5013], ["Au", "1c", "2/3", "1/3", 0.82], ["P", "1c", "2/3", "1/3", 0.1174], ["P", "1c", "2/3", "1/3", 0.5335]], "relaxed_in": "r²SCAN", "starting_structure": "a calculated one from the Alexandria database"}, "values": {"filled_shells": {"Au 5d": {"electrons_per_atom": 9.5, "centre_eV": -5.24, "lower_mark_eV": -6.7, "upper_mark_eV": -3.6}, "P 3p": {"electrons_per_atom": 4.4, "centre_eV": -3.73, "lower_mark_eV": -7.0, "upper_mark_eV": -1.4}}, "states_at_the_fermi_level_per_eV_per_atom": 0.18, "mean_states_per_eV_per_atom_in_ranges_from_the_fermi_level": {"−1.5 to 0 eV": 0.2, "−0.3 to 0 eV": 0.19, "0 to 0.3 eV": 0.19, "0 to 1.5 eV": 0.18}, "shares_at_the_fermi_level_percent": {"P 3p": 27, "Au 5d": 10, "the rest": 62}, "states_at_the_fermi_level_per_eV_per_atom_of_its_element": {"Au 5d": 0.057, "P 3p": 0.15}}, "ground_state": {"method": "r²SCAN", "program": "our DFT code", "energy_above_hull_meV_per_atom": 86, "magnetic_order": "none"}, "notes_on_the_results": {"notes": ["Within 1.5 eV of the Fermi level the density of states, per eV and atom and averaged over about 0.1 eV, is highest (0.47) at the lower end of that range. Within 1.5 eV of the Fermi level it is lowest (0.11) at −0.75 eV.", "The rest of the states lies in shells that aren't named, such as most elements' outer s, or in no orbital, as between the atoms. At the Fermi level it is so large that the named shells are a poor description. Most metals' empty p shells aren't projected on, so their neighbours' counts and shares take in part of that weight."]}, "run_times": {"this_property": ["Our DFT code, r²SCAN single point with density of states (6 atoms, 500 k-points, 2,592-point k-mesh for the density of states): 23 s on 16 vCPUs (Intel Xeon)."]}}